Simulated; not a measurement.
{"formula": "InNb(PO4)2(SO4)", "space_group": "Cc", "property": "refractive index and optical absorption", "method": {"name": "r²SCAN by independent particles, moved to HSE06's gap, without excitons, local fields, phonons or spin–orbit coupling", "program": "dft", "known_error": "In our tests on 54 crystals with direct gaps over 1.2 eV, it missed the refractive index measured below the gap by 3% on average, while Abbe numbers were about a quarter too high, and absorption near the edge was often only half the measured."}, "notes": ["The onsets share the error of HSE06's gap. In our tests on 35 oxides of early transition metals to which it gave over 4 eV, HSE06's gap was always wider than the measured one, mostly an edge of absorption, by 1.0 eV on average.", "Coordinates of k are in the reciprocal axes of the conventional cell.", "The remaining notes are on the crystal's structure and ground state.", "In a wide-gap oxide of Ti, V, Nb, Ta, Mo or W, the gap in r²SCAN is typically 0 to 15% below the measured edge of absorption, by our tests."], "caution": "The crystal's structure or ground state is in some doubt; see the notes after the results.", "structure": {"cell": {"a": 14.676, "b": 8.518, "c": 9.393, "beta": 121.67}, "sites": [["In", "4a", 0.0067, 0.2468, 0.0164], ["Nb", "4a", 0.2063, 0.2594, 0.6153], ["P", "4a", 0.1075, 0.4661, 0.8146], ["P", "4a", 0.4629, 0.3919, 0.8121], ["S", "4a", 0.2503, 0.0977, 0.3179], ["O", "4a", 0.0243, 0.4349, 0.1754], ["O", "4a", 0.064, 0.3407, 0.8734], ["O", "4a", 0.0564, 0.1983, 0.4653], ["O", "4a", 0.1788, 0.2072, 0.1877], ["O", "4a", 0.1889, 0.4281, 0.4663], ["O", "4a", 0.1781, 0.3858, 0.754], ["O", "4a", 0.2403, 0.1092, 0.4673], ["O", "4a", 0.2203, 0.0671, 0.7561], ["O", "4a", 0.3595, 0.1236, 0.3604], ["O", "4a", 0.3591, 0.2917, 0.7541], ["O", "4a", 0.4462, 0.4487, 0.3613], ["O", "4a", 0.4841, 0.3996, 0.6724]], "relaxed_in": "r²SCAN", "starting_structure": "a calculated one from the Materials Project"}, "values": {"refractive_index_at_long_wavelengths": 1.71, "electronic_permittivity": 2.93, "refractive_index_at_589_nm": 1.75, "refractive_index_at_589_nm_by_polarisation": {"along b": 1.73, "at 14° from c": 1.74, "at 46° from a": 1.78}, "birefringence_at_long_wavelengths": 0.039, "birefringence_at_589_nm": 0.047, "abbe_number": 26, "onset_of_direct_absorption_at_1_per_μm_eV": 4.36, "onset_above_band_gap_eV": 0.06, "onset_of_direct_absorption_at_10_per_μm_eV": 4.73, "direct_absorption_at_589_nm_per_μm": 0, "efficiency_of_an_ideal_solar_cell_0.5_μm_thick_by_direct_absorption_percent": 0.0}, "ground_state": {"method": "r²SCAN", "program": "dft", "energy_above_hull_meV_per_atom": 35, "magnetic_order": "none"}, "notes_on_the_results": {"notes": ["Every transition is moved up by 1.09 eV, which makes the least direct gap 4.30 eV, as in HSE06. That is also its band gap, to within 0.02 eV.", "The transition across r²SCAN's least direct gap, at the zone-boundary point k = (1, 0, 0), is weak: its Kane energy 2|p|²/m is 0.04 eV, as a mean over polarisations. The first transition at that point whose mean Kane energy is 1 eV or more lies 1.04 eV higher.", "Some polarisation reaches 1 per μm at 4.31 eV, and at 4.54 eV all of them do, a spread of 0.23 eV. The first polarisation lies perpendicular to the ab plane and the last at 15° from a, 77° apart.", "Up to 11 eV, the mean ε₂, smoothed by 0.1 eV, has peaks of 3.4 at 5.3 eV and 1.3 at 7.2 eV.", "The remaining notes are on the crystal's structure and ground state.", "The crystal's relaxation moved far from the starting structure."]}, "run_times": {"this_property": ["HSE06 single point with band energies (34 atoms, 16 k-points, bands at 4 k-points): 54 s on 16 vCPUs (AMD EPYC).", "r²SCAN single point with independent-particle optics (34 atoms, 36 k-points, 229 bands, k·p interpolation between the k-points): 37 s on 16 vCPUs (AMD EPYC).", "r²SCAN single point with independent-particle optics (34 atoms, 36 k-points, 1 k-point for the optics, 65 empty bands): 28 s on 16 vCPUs (AMD EPYC).", "Together these used 32 vCPU-minutes."]}}